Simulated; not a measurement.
{"formula": "Sr4Te3S", "space_group": "P2/c", "property": "large polarons", "method": {"name": "r²SCAN+rVV10, by Fröhlich's model and Feynman's solution of it, from the band masses, the Born charges and the vibrations at Γ, with the response to a field in r²SCAN", "program": "dft", "known_error": "In our tests on six simple semiconductors and halides, the electrons' coupling lay within 20% of the value that follows from measurements in five (listed by Devreese, arXiv:cond-mat/0004497) and was half of it in CuCl (whose measured phonon we took from memory), and holes, edges of d or f bands and compounds of Pb, Bi or Po weren't tested."}, "notes": ["Spin–orbit coupling is left out. Where an edge is made of the levels of Te, other than s levels, it can change that carrier's mass severalfold, and the other values change with the mass.", "Masses are in electron masses, at the polar phonons' energy from each band edge, and α is the Fröhlich coupling. The model leaves out short-range forces, which can trap a carrier whatever its α.", "Here k is in the reciprocal vectors of the cell that is given.", "The remaining notes are on the crystal's structure and ground state.", "The gap in r²SCAN+rVV10 is typically 20 to 30% too narrow, by our tests.", "With spin–orbit coupling a gap in r²SCAN+rVV10 is usually too narrow, so it needn't be nearer the real one than the gap without."], "structure": {"cell": {"a": 7.985, "b": 9.22, "c": 7.958, "beta": 109.52}, "sites": [["Sr", "4g", 0.2563, 0.1359, 0.0113], ["Sr", "4g", 0.2687, 0.3846, 0.4962], ["Te", "2e", 0, 0.1262, 0.25], ["Te", "2e", 0, 0.6234, 0.25], ["Te", "2f", 0.5, 0.8734, 0.25], ["S", "2f", 0.5, 0.3792, 0.25]], "relaxed_in": "r²SCAN+rVV10", "starting_structure": "a calculated one from the Alexandria database"}, "values": {"electron_frohlich_coupling": null, "electron_polaron_binding_meV": null, "electron_polaron_mass_m_e": null, "hole_frohlich_coupling": 1.84, "hole_polaron_binding_meV": 44, "hole_polaron_mass_m_e": 0.79, "mean_longitudinal_polar_phonon_meV": 23}, "ground_state": {"method": "r²SCAN+rVV10", "program": "dft", "energy_above_hull_meV_per_atom": 38, "magnetic_order": "none"}, "notes_on_the_results": {"notes": ["ε∞ is 5.16 and ε₀ is 11.1, and 1/ε∞ − 1/ε₀, as a mean over directions, is 0.104. The longitudinal polar modes that screen most lie between 14 and 26 meV.", "Electrons, at Γ: the conductivity mass is 0.37, and α uses ⟨√m⟩² = 0.41. Summed over the polar modes, α is 1.62, and with a mean phonon of 23 meV the length √(ħ/2mω) is 20.1 Å. The polaron is bound by 38.2 meV, and its mass is 0.52. With the band's anisotropy, the coupling adds to the polaron's mass, to first order, as α = 1.84 would in a round band. By direction and band, the masses run from about 0.27 to 1.2 or more, so one mass stands for them only roughly. None of these numbers for the electrons counts as a value, since in r²SCAN+rVV10 another valley at the zone-boundary point k = (0.5, 0, −0.5), or a flat stretch of the band, lies within 0.05 eV of their edge, and the model leaves that out.", "Holes, at Γ: the conductivity mass is 0.53, and α uses ⟨√m⟩² = 0.53. Summed over the polar modes, α is 1.84, and with a mean phonon of 23 meV the length √(ħ/2mω) is 17.7 Å. The polaron is bound by 43.5 meV, and its mass is 0.79. With the band's anisotropy, the coupling adds to the polaron's mass, to first order, as α = 2.10 would in a round band. By direction and band, the masses run from about 0.23 to 0.82 or more, so one mass stands for them only roughly.", "Each band within 0.12 eV of an edge is calculated out to 0.4 Å⁻¹ from it, and interpolated smoothly between the calculated directions. The conductivity mass is from the carriers' mean squared speed in those bands, by Boltzmann's weights. Their kT is set to two fifths of the phonons' energy, so that a parabolic band's current would be carried at that energy.", "For the coupling and the range of masses, a band is taken as a parabola in each direction, which understates α and the polaron's mass where it flattens further out. Where it doesn't reach the phonons' energy, the parabola is fitted where it comes nearest to that, and is rough. In the coupling, a split-off band counts by its Boltzmann factor at 300 K, or is left out if it's over 0.04 eV away and flat in some direction. A polaron's mass is the conductivity mass times the factor that Feynman's whole solution gives for the ellipsoid that best fits its band."]}, "run_times": {"this_property": ["r²SCAN+rVV10 finite-difference Γ-point phonons with their ground state (16 atoms, 36 k-points): 3.8 min on 16 vCPUs (Intel Xeon).", "r²SCAN DFPT permittivity and Born charges with their ground state (16 atoms, 36 k-points, further k-points of its own for the field's response): 1.9 min on 16 vCPUs (Intel Xeon).", "r²SCAN+rVV10 single point with band energies, 3 runs (16 atoms, 16 k-points): from 6 s (bands at 15 k-points) to 23 s (bands at 105 k-points) on 16 vCPUs (AMD EPYC), summing to 40 s.", "r²SCAN+rVV10 single point with band energies, 2 runs (16 atoms, 16 k-points): 60 s (bands at 27 k-points) and 2.7 min (bands at 5 k-points) on 4 vCPUs (Intel Xeon).", "Together these used 1.9 vCPU-hours."]}}